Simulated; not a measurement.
{"formula": "Mg4Rh5Sn", "space_group": "P4/mmm", "property": "relaxed structure and formation energy", "method": {"name": "r²SCAN", "program": "dft", "known_error": "On alloys and other crystals with few anions or none in our tests, it missed measured formation enthalpies by 0.05 eV per atom and volumes by 1.5% on average. Its competing phases and elements may have used any of our builds. Put on one zero, their energies agreed within 0.13 meV per atom in nine of ten, but about one magnetic run in fifty ended in another state."}, "notes": ["A learned potential took the relaxation's first steps, and DFT finished it. No distortion of lower symmetry was looked for, except any that an order of spins or orbitals brings, so the crystal may be unstable against one.", "The values with spin–orbit coupling rest on a further run, with no atom moved. All the others leave it out.", "The hull is built from a list of measured and predicted phases of these elements, in the same method. Most of those were relaxed by a learned potential and then loosely by DFT, which in a few left the potential's cell as it was.", "In our tests the cohesive energies of 22 transition metals missed by 0.4 eV per atom on average, and a compound carries its elements' errors in proportion.", "The states at the Fermi level are averaged over about 0.1 eV.", "A label such as Mg1 counts that element's sites, in the structure's order.", "The formation energy is relative to hcp Mg, fcc Rh and grey Sn.", "Our list of phases has no other structure of this formula, so none was compared.", "r²SCAN puts grey tin, the reference for Sn, about 0.1 eV per atom too far below white tin, the metal (against the real difference in Mehl et al., arXiv:2010.07168). So a metal's formation energy can be about 0.1 eV too high for each Sn atom, as our fit to measured intermetallics also finds, with a wide scatter. That changes its energy above the hull only where elemental Sn is a competing phase."], "values": {"formation_energy_eV_per_atom": -0.518, "energy_above_hull_meV_per_atom": 75, "cohesive_energy_eV_per_atom": 4.25, "band_gap_eV": 0.0, "states_at_fermi_level_per_eV_per_atom": 0.32, "unenhanced_sommerfeld_coefficient_mJ_per_K2_per_mol_of_atoms": 0.76, "density_g_per_cm3": 8.0, "volume_Å3_per_atom": 15.16, "magnetic_order": "none", "formation_energy_with_spin_orbit_eV_per_atom": -0.513, "band_gap_with_spin_orbit_eV": 0.0, "states_at_fermi_level_with_spin_orbit_per_eV_per_atom": 0.32, "dimensions_of_bonding": 3, "is_polar": false, "nearest_neighbours_Å": {"Mg–Rh": 2.66, "Rh–Sn": 2.7}, "neighbours": {"Mg1": "8 Rh (4 at 2.68 and 4 at 2.69 Å) and 6 Mg (1 at 3.01, 1 at 3.04 and 4 at 3.13 Å)", "Mg2": "8 Rh (4 at 2.66 and 4 at 2.77 Å), 5 Mg (1 at 3.01 and 4 at 3.13 Å) and 1 Sn at 3.21 Å", "Rh1": "8 Mg at 2.68 Å and 6 Rh (2 at 3.04 and 4 at 3.13 Å)", "Rh2": "8 Mg (4 at 2.66 and 4 at 2.69 Å) and 6 Rh (1 at 3.04, 4 at 3.13 and 1 at 3.16 Å)", "Rh3": "4 Sn at 2.70 Å, 4 Mg at 2.77 Å and 6 Rh (1 at 3.09, 4 at 3.13 and 1 at 3.16 Å)", "Sn": "8 Rh at 2.70 Å, 4 Sn at 3.13 Å and 2 Mg at 3.21 Å"}, "lowest_mixture_of_other_formulas": [{"formula": "Mg5Rh6Sn", "space_group": "Cmmm", "share_of_atoms": 0.6, "formation_energy_eV_per_atom": -0.574, "structure_is_from": "Alexandria"}, {"formula": "Mg3Rh4Sn", "space_group": "P4/mmm", "share_of_atoms": 0.4, "formation_energy_eV_per_atom": -0.621, "structure_is_from": "OQMD"}], "energy_above_that_mixture_meV_per_atom": 75}, "structure": {"cell": {"a": 3.129, "c": 15.486}, "sites": [["Mg", "2g", 0, 0, 0.0981], ["Mg", "2g", 0, 0, 0.2925], ["Rh", "1c", 0.5, 0.5, 0], ["Rh", "2h", 0.5, 0.5, 0.1966], ["Rh", "2h", 0.5, 0.5, 0.4004], ["Sn", "1b", 0, 0, 0.5]], "relaxed_in": "r²SCAN", "before_relaxation": {"source": "a calculated one from the Alexandria database", "space_group": "P4/mmm", "cell": {"a": 3.16, "c": 15.604}, "sites": [["Mg", "2g", 0, 0, 0.0981], ["Mg", "2g", 0, 0, 0.2922], ["Rh", "1c", 0.5, 0.5, 0], ["Rh", "2h", 0.5, 0.5, 0.1966], ["Rh", "2h", 0.5, 0.5, 0.3999], ["Sn", "1b", 0, 0, 0.5]]}}, "notes_on_the_results": {"notes": ["No lower state came from starting with parallel spins."]}, "run_times": {"relaxation_and_ground_state": ["The learned potential PET-MAD, first guess at the structure, which DFT may not use (10 atoms): 11 s on 4 vCPUs (AMD EPYC).", "r²SCAN single point, 5 runs (10 atoms): from 8 s (256 k-points, light settings) to 15 s (256 k-points, spin-polarised, light settings) on 4 vCPUs (AMD EPYC), summing to 66 s.", "r²SCAN relaxation, 2 runs (10 atoms): 11 s (288 k-points, 5 steps) and 11 s (576 k-points, 4 steps) on 16 vCPUs.", "r²SCAN single point with band energies (10 atoms, 324 k-points, bands at 162 k-points): 9 s on 16 vCPUs (AMD EPYC).", "r²SCAN single point with density of states (10 atoms, 162 k-points, 1,296-point k-mesh for the density of states): 22 s on 4 vCPUs (AMD EPYC).", "r²SCAN+SOC single point with density of states (10 atoms, 162 k-points, 1,296-point k-mesh for the density of states): 22 s on 16 vCPUs (AMD EPYC).", "Together these used 21 vCPU-minutes."]}}